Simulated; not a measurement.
{"formula": "W2RhPt2", "space_group": "C2/m", "property": "relaxed structure and formation energy", "method": {"name": "r²SCAN", "program": "our DFT code", "known_error": "On alloys and other crystals with few anions or none in our tests, it missed measured formation enthalpies by 0.05 eV per atom and volumes by 1.5% on average. Its competing phases and elements may have used any of our builds. Put on one zero, their energies agreed within 0.13 meV per atom in nine of ten, but about one magnetic run in fifty ended in another state."}, "notes": ["A learned potential took the relaxation's first steps, and DFT finished it. No distortion of lower symmetry was looked for, except any that an order of spins or orbitals brings, so the crystal may be unstable against one.", "The values with spin–orbit coupling rest on a further run, with no atom moved. All the others leave it out. In our tests on six compounds, our DFT code and VASP differed by 0.01 eV per atom on average in the coupling's effect on the formation energy.", "The hull is built from a list of measured and predicted phases of these elements, in the same method. Most of those were relaxed by a learned potential and then loosely by DFT, which in a few left the potential's cell as it was.", "In our tests the cohesive energies of 22 transition metals missed by 0.4 eV per atom on average, and a compound carries its elements' errors in proportion.", "The states at the Fermi level are averaged over about 0.1 eV.", "The formation energy is relative to bcc W, fcc Rh and fcc Pt.", "Our list of phases has no other structure of this formula, so none was compared."], "structure": {"cell": {"a": 9.184, "b": 2.728, "c": 6.825, "beta": 118.52}, "sites": [["W", "4i", 0.1995, 0, 0.7972], ["Rh", "2a", 0, 0, 0], ["Pt", "4i", 0.4039, 0, 0.6073]], "relaxed_in": "r²SCAN", "before_relaxation": {"source": "a calculated one from the Alexandria database", "space_group": "C2/m", "cell": {"a": 9.252, "b": 2.754, "c": 6.88, "beta": 118.66}, "sites": [["W", "4i", 0.2, 0, 0.7975], ["Rh", "2a", 0, 0, 0], ["Pt", "4i", 0.404, 0, 0.6069]]}}, "values": {"formation_energy_eV_per_atom": -0.188, "energy_above_hull_meV_per_atom": 100, "cohesive_energy_eV_per_atom": 6.74, "band_gap_eV": 0.0, "states_at_fermi_level_per_eV_per_atom": 0.7, "unenhanced_sommerfeld_coefficient_mJ_per_K2_per_mol_of_atoms": 1.65, "density_g_per_cm3": 19.03, "volume_Å3_per_atom": 15.03, "magnetic_order": "none", "formation_energy_with_spin_orbit_eV_per_atom": -0.171, "band_gap_with_spin_orbit_eV": 0.0, "states_at_fermi_level_with_spin_orbit_per_eV_per_atom": 0.71, "dimensions_of_bonding": 3, "is_polar": false, "nearest_neighbours_Å": {"Pt–Pt": 2.73, "Rh–Rh": 2.73, "W–W": 2.73}, "neighbours": {"W": "4 W (2 at 2.73 and 2 at 2.82 Å), 5 Pt (1 at 2.74, 2 at 2.75 and 2 at 2.81 Å) and 3 Rh (1 at 2.77 and 2 at 2.78 Å) [cuboctahedron]", "Rh": "2 Rh at 2.73 Å, 4 Pt at 2.75 Å and 6 W (2 at 2.77 and 4 at 2.78 Å) [cuboctahedron]", "Pt": "5 Pt (2 at 2.73, 1 at 2.78 and 2 at 2.84 Å), 5 W (1 at 2.74, 2 at 2.75 and 2 at 2.81 Å) and 2 Rh at 2.75 Å [cuboctahedron]"}, "lowest_mixture_of_other_formulas": [{"formula": "WPt2", "space_group": "Immm", "share_of_atoms": 0.6, "formation_energy_eV_per_atom": -0.348, "structure_is_from": "the Materials Project"}, {"formula": "WRh2", "space_group": "Pnma", "share_of_atoms": 0.3, "formation_energy_eV_per_atom": -0.264, "structure_is_from": "Alexandria"}, {"formula": "W", "share_of_atoms": 0.1}], "energy_above_that_mixture_meV_per_atom": 100}, "notes_on_the_results": {"notes": ["No lower state came from starting with parallel or opposed spins."]}, "run_times": {"relaxation_and_ground_state": ["The learned potential PET-MAD, first guess at the structure, which DFT may not use (5 atoms): 13 s on 4 vCPUs (Intel Xeon).", "Our DFT code, r²SCAN single point, 9 runs (5 atoms): from 5 s (432 k-points, light settings) to 15 s (432 k-points, spin-polarised, light settings) on 4 vCPUs, summing to 81 s.", "Our DFT code, r²SCAN single point, 5 runs (10 atoms, spin-polarised, light settings): from 8 s (216 k-points) to 15 s (240 k-points) on 16 vCPUs (AMD EPYC), summing to 54 s.", "Our DFT code, r²SCAN relaxation, 2 runs (5 atoms): 7 s (525 k-points, 6 steps) and 12 s (1,152 k-points, 5 steps) on 16 vCPUs (AMD EPYC).", "Our DFT code, r²SCAN single point with band energies (5 atoms, 675 k-points, bands at 793 k-points): 6 s on 16 vCPUs (AMD EPYC).", "Our DFT code, r²SCAN single point with density of states (5 atoms, 288 k-points, 2,304-point k-mesh for the density of states): 6 s on 16 vCPUs (AMD EPYC).", "Our DFT code, r²SCAN+SOC single point with density of states (5 atoms, 288 k-points, 2,304-point k-mesh for the density of states): 29 s on 16 vCPUs (AMD EPYC).", "Together these used 37 vCPU-minutes."]}}